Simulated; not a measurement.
{"formula": "TlBiCd2O6", "space_group": "P2_1/c", "property": "Bader charges", "method": {"name": "r²SCAN, with Bader's analysis of the density", "program": "our DFT code", "known_error": "In our tests on over 100 crystals, our DFT code's and VASP's mean charges of an element differed by 0.01 e in the median, and by about 0.3 e at most, in perchlorates, where our DFT code's match a calculation with all the electrons."}, "notes": ["A Bader charge is not an oxidation state: in a salt it's usually smaller, and in an alloy it also counts how the atoms share the space.", "Our own script averages the atoms' charges, and gives any maximum of the density on a bond between two like atoms of a non-metal or metalloid to those atoms.", "The values leave out spin–orbit coupling.", "The remaining notes are on the crystal's structure and ground state.", "The gap of an oxide of Zn, Cd, In or tetravalent Sn in r²SCAN is often half the real one."], "values": {"mean_charges_e": {"Tl": 1.66, "Bi": 2.58, "Cd": 1.32, "O": -1.15}, "mean_basin_volumes_Å3": {"Tl": 15.3, "Bi": 12.5, "Cd": 14.7, "O": 12.9}}, "structure": {"cell": {"a": 5.648, "b": 5.756, "c": 9.999, "beta": 123.96}, "sites": [["Tl", "2a", 0, 0, 0], ["Bi", "2d", 0.5, 0, 0.5], ["Cd", "4e", 0.2307, 0.0455, 0.7397], ["O", "4e", 0.1319, 0.1796, 0.4454], ["O", "4e", 0.2371, 0.7022, 0.4145], ["O", "4e", 0.3923, 0.0841, 0.2653]], "relaxed_in": "r²SCAN", "starting_structure": "a calculated one from the Alexandria database"}, "ground_state": {"method": "r²SCAN", "program": "our DFT code", "energy_above_hull_meV_per_atom": 21, "magnetic_order": "none"}, "notes_on_the_results": {"notes": ["The remaining notes are on the crystal's structure and ground state.", "The crystal lies 21 meV per atom above another structure of this formula, one from our own calculations in space group R3."]}, "run_times": {"this_property": ["Our DFT code, r²SCAN single point with Bader charges (20 atoms, 350 k-points): 34 s on 16 vCPUs (Intel Xeon)."]}}